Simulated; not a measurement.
{"formula": "Y2Rh2Cu", "space_group": "C2/c", "property": "orbital make-up of the electronic states", "method": {"name": "r²SCAN, with Löwdin's projections of the states", "program": "our DFT code", "known_error": "In our tests on 61 crystals, our DFT code and VASP agreed within 0.05 eV on a centre and 1 point on a share nine times in ten, but another choice of orbitals often changes a share by 10 to 60% of itself, and typically moves a centre by 0.1 eV, or by 0.3 for an early metal's d and 0.7 for a metal's p."}, "notes": ["Our DFT code projects the states on free atoms' orbitals, made orthogonal by Löwdin's method, and our own script averages over energy, so counts and shares are approximate.", "A shell's centre is the mean energy of the middle 80% of its filled states, over all its element's atoms, and its marks are the means around their 10% and 90% points. Its count includes its share of the bonds, so a formally empty shell has one too.", "Energies are from the Fermi level, and states are counted down to −12 eV, or −17 for Y 4d. A shell may have gaps between its marks, so its centre is a mean and needn't be a level. Weight in a distant band can pull a mark far out, and the centre too.", "Densities of states are of both spins, and are converged to about 5%, except beside narrow peaks and in dips. Those at the Fermi level are averaged over about 0.1 eV, so beside a steep edge they take in its tail.", "The rest of the states lies in shells that aren't named, such as most elements' outer s, or in no orbital, as between the atoms. Most metals' empty p shells aren't projected on, so their neighbours' counts and shares take in part of that weight.", "The d shell of Y is wide enough to take in part of the neighbours' states, so its weight in the filled states and at the Fermi level can be too high."], "values": {"filled_shells": {"Y 4d": {"electrons_per_atom": 2.0, "centre_eV": -2.4, "lower_mark_eV": -4.1, "upper_mark_eV": -0.5}, "Rh 4d": {"electrons_per_atom": 8.5, "centre_eV": -2.32, "lower_mark_eV": -3.8, "upper_mark_eV": -0.9}, "Cu 3d": {"electrons_per_atom": 9.7, "centre_eV": -2.86, "lower_mark_eV": -3.7, "upper_mark_eV": -1.5}}, "states_at_the_fermi_level_per_eV_per_atom": 0.45, "mean_states_per_eV_per_atom_in_ranges_from_the_fermi_level": {"−1.5 to 0 eV": 0.91, "−0.3 to 0 eV": 0.45, "0 to 0.3 eV": 0.45, "0 to 1.5 eV": 0.67}, "shares_at_the_fermi_level_percent": {"Y 4d": 37, "Rh 4d": 30, "Cu 3d": 6, "the rest": 27}, "states_at_the_fermi_level_per_eV_per_atom_of_its_element": {"Y 4d": 0.42, "Rh 4d": 0.34, "Cu 3d": 0.14}}, "structure": {"cell": {"a": 9.943, "b": 5.305, "c": 7.587, "beta": 106.42}, "sites": [["Y", "8f", 0.147, 0.1443, 0.151], ["Rh", "8f", 0.1292, 0.3622, 0.5061], ["Cu", "4e", 0, 0.6699, 0.25]], "relaxed_in": "r²SCAN", "starting_structure": "a calculated one from the Alexandria database"}, "ground_state": {"method": "r²SCAN", "program": "our DFT code", "energy_above_hull_meV_per_atom": 53, "magnetic_order": "none"}, "notes_on_the_results": {"notes": ["Within 1.5 eV of the Fermi level the density of states, per eV and atom and averaged over about 0.1 eV, is highest (1.44) at −1.20 eV. Within 1.5 eV of the Fermi level it is lowest (0.43) at −0.20 eV.", "The remaining notes are on the crystal's structure and ground state.", "Another structure of this formula, one from Alexandria in space group Immm, lies 26 meV per atom below the crystal."]}, "run_times": {"this_property": ["Our DFT code, r²SCAN single point with density of states (10 atoms, 320 k-points, 1,764-point k-mesh for the density of states): 31 s on 16 vCPUs (AMD EPYC)."]}}